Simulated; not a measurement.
{"formula": "Ag2ZnF5", "space_group": "Cc", "property": "band gap and magnetic moments under pressure", "method": {"name": "r²SCAN, from cells of slightly less and more volume with the shape and atoms relaxed, at 0 K", "program": "dft", "known_error": "In our tests of r²SCAN on nine mostly stiff crystals without moments, the gap's dE/d ln V was on average 1.0 eV from the measured one and its dE/dP 7 meV per GPa, though a soft crystal's error per GPa can be many times that, and those tests say nothing of a magnet's slopes."}, "notes": ["The remaining notes are on the crystal's structure and ground state.", "r²SCAN can choose the wrong magnetic order, or give one to a crystal that really has none."], "caution": "Some of these results are doubtful; see the notes after them.", "values": {"gap_slope_with_pressure_meV_per_GPa": -7.5, "gap_slope_with_log_volume_eV": 0.44, "least_direct_gap_slope_with_log_volume_eV": 0.86, "log_moment_slope_with_log_volume": 0.0, "hydrostatic_bulk_modulus_GPa": 58.6}, "structure": {"cell": {"a": 11.862, "b": 5.494, "c": 7.433, "beta": 116.28}, "sites": [["Ag", "4a", 0, 0.0047, 0], ["Ag", "4a", 0.18, 0.4784, 0.8236], ["Zn", "4a", 0.3155, 0.0116, 0.1145], ["F", "4a", 0.1269, 0.1952, 0.4358], ["F", "4a", 0.1946, 0.2744, 0.0996], ["F", "4a", 0.2946, 0.131, 0.845], ["F", "4a", 0.3782, 0.3048, 0.5863], ["F", "4a", 0.4706, 0.2189, 0.2335]], "relaxed_in": "r²SCAN", "starting_structure": "a calculated one from the Alexandria database"}, "ground_state": {"method": "r²SCAN", "program": "dft", "energy_above_hull_meV_per_atom": 39, "band_gap_eV": 0.29, "magnetic_order": "ferromagnetic", "kind_of_order_is_decided_in_this_method": false}, "notes_on_the_results": {"notes": ["With 1% less and more volume (steps of 0.01 in ln V), and the shape and atoms relaxed, in the same magnetic order, the pressure changes by +0.60 and −0.57 GPa, which is a bulk modulus of 58.6 GPa. Each 1% of volume changes a by 0.22%, b by 0.24% and c by 0.16%, and the angles too.", "The r²SCAN gap changes by −4 meV when squeezed and by +4 meV when stretched, so dE/d ln V is 0.44 eV and dE/dP is −7.5 meV per GPa.", "The least direct gap changes by −9 meV when squeezed and by +9 meV when stretched, so its dE/d ln V is 0.86 eV and its dE/dP is −14.6 meV per GPa.", "The integral of the spin density's size, which is 0.13 μB per atom, changes by 0.00% when squeezed and by 0.00% when stretched, so d ln m/d ln V is 0.00. The net moment doesn't change.", "Its elastic constants didn't settle whether the structure is mechanically stable, and these results are for it with its symmetry kept.", "A slope of under 1 eV in the volume is within the method's error, so even its sign is unsure.", "The remaining notes are on the crystal's structure and ground state.", "The magnetic order is undecided, since the lowest states are too close to rank with confidence.", "Without a U, the gap in r²SCAN of a compound with moments on an open d shell can be several times too narrow."]}, "run_times": {"this_property": ["r²SCAN relaxation in a fixed cell, 7 runs (16 atoms, 200 k-points, spin-polarised): from 40 s (2 steps) to 95 s (5 steps) on 16 vCPUs (AMD EPYC), summing to 8.3 min.", "r²SCAN single point with band energies, 3 runs (16 atoms, 200 k-points, spin-polarised): from 48 s to 57 s (both of those: bands at 181 k-points) on 16 vCPUs (AMD EPYC), summing to 2.6 min.", "Together these used 2.9 vCPU-hours."]}}